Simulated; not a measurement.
{"material": "amorphous Al₀.₉Hf₀.₁O₁.₅₅ on 4H-SiC", "family": "amorphous insulators on GaN and silicon carbide", "design": {"channel": "4H-SiC", "host": "Al", "guest": "Hf", "share": 0.1, "nitrogen": 0}, "what": "one periodic stack of amorphous Al₀.₉Hf₀.₁O₁.₅₅ and 4H-SiC(0001), with two interfaces", "formula": "Al40Hf4C120H24O80Si120", "method": "Quenched from the melt with the learned potential PET-MAD, and partly relaxed in r²SCAN with the channel's inner planes held. The barriers use this stack's line-up, HSE06 edges for the channel, and dielectric-dependent PBE0 edges for the vibrating glass. The channel is two mirrored halves, whose backs are capped with hydrogen and face each other across a gap.", "check_against_measurements": {"summary": "Barriers for holes were compared with 18 photoemission values from three groups, mostly of simple oxides on GaN. A change of insulator within one group's values was 0.63 eV off, against 1.03 eV for predicting no change, but among the metal oxides alone it was hardly better than predicting no change. Barriers for electrons failed the same check (1.6 eV off, no better than no change), and oxynitrides, the interface's own dipole and the other properties are unchecked.", "properties": {"barrier for holes": {"bar": "missed, with an error in a change of 0.63 eV, where 0.5 was allowed and predicting no change gives 1.03", "least_change_taken_as_resolved": "0.65 eV"}}, "failed": {"barrier for electrons": "an error in a change of 1.63 eV, against a bar of 0.50 and 1.60 for predicting no change"}}, "caveats": ["The hybrid's gaps of these glasses can miss those of real films by about 2 eV either way. Silica's is 9.9 eV against a measured 8.9 (Afanas'ev and Stesmans, 2000), and MgO's barriers on GaN are 2.3 eV for holes and 0.1 for electrons, against a measured 1.2 and 2.8 (Supardan and colleagues, 2019)."], "caution": "Some of these results are doubtful; see the notes after them.", "against_photoemission": "This very pair wasn't compared. In the check's Al₂O₃ on 4H-SiC, the insulator's conduction edge over the channel's valence edge is 0.82 eV below one group's measured value, and the barrier for holes is 0.71 eV above one group's measured value. This design may miss by another amount.", "quench_ps": 13.8, "barriers_ev": {"electrons": 1.416, "holes": 2.551}, "r2scan_gap_at_one_k_point_ev": 3.143, "largest_force_left_ev_angstrom": 0.107, "structure_from_learned_potential": {"lattice_angstrom": [[9.228, 5.328, 0.0], [-9.228, 5.328, 0.0], [0.0, 0.0, 44.783]], "sites_fractional": [["Si", 0.9998, 0.5077, 0.6113], ["Si", 0.1661, 0.8392, 0.6105], ["Si", 0.0018, 0.0058, 0.6128], ["Si", 0.1615, 0.3397, 0.6129], ["Si", 0.3379, 0.6779, 0.6126], ["Si", 0.3281, 0.1794, 0.6143], ["Si", 0.4961, 0.503, 0.6134], ["Si", 0.6674, 0.8361, 0.6122], ["Si", 0.5041, 0.0081, 0.6089], ["Si", 0.6649, 0.3358, 0.6127], ["Si", 0.8342, 0.6691, 0.6122], ["Si", 0.8301, 0.1699, 0.6107], ["C", 0.1683, 0.6722, 0.598], ["C", 0.333, 0.0092, 0.599], ["C", 0.1639, 0.1742, 0.598], ["C", 0.3312, 0.5053, 0.5993], ["C", 0.5028, 0.8389, 0.597], ["C", 0.4987, 0.3385, 0.5993], ["C", 0.6652, 0.6674, 0.599], ["C", 0.8333, 0.0035, 0.5988], ["C", 0.6683, 0.1733, 0.5963], ["C", 0.8319, 0.5024, 0.598], ["C", 0.9991, 0.8375, 0.5978], ["C", 0.9975, 0.3384, 0.5982], ["Si", 0.167, 0.6674, 0.5556], ["Si", 0.3329, 0.0022, 0.556], ["Si", 0.1664, 0.1682, 0.556], ["Si", 0.333, 0.5007, 0.5563], ["Si", 0.5006, 0.8338, 0.5553], ["Si", 0.4995, 0.3341, 0.5564], ["Si", 0.666, 0.666, 0.5562], ["Si", 0.8333, 0.0003, 0.556], ["Si", 0.6673, 0.1681, 0.5549], ["Si", 0.8329, 0.5001, 0.5558], ["Si", 0.9997, 0.8341, 0.5557], ["Si", 0.9997, 0.3341, 0.5556], ["C", 0.1667, 0.5, 0.5418], ["C", 0.3333, 0.8333, 0.5418], ["C", 0.1667, 1.0, 0.5418], ["C", 0.3333, 0.3333, 0.5418], ["C", 0.5, 0.6667, 0.5418], ["C", 0.5, 0.1667, 0.5418], ["C", 0.6667, 0.5, 0.5418], ["C", 0.8333, 0.8333, 0.5418], ["C", 0.6667, 1.0, 0.5418], ["C", 0.8333, 0.3333, 0.5418], ["C", 0.0, 0.6667, 0.5418], ["C", 0.0, 0.1667, 0.5418], ["Si", 0.1667, 0.5, 0.4995], ["Si", 0.3333, 0.8333, 0.4995], ["Si", 0.1667, 1.0, 0.4995], ["Si", 0.3333, 0.3333, 0.4995], ["Si", 0.5, 0.6667, 0.4995], ["Si", 0.5, 0.1667, 0.4995], ["Si", 0.6667, 0.5, 0.4995], ["Si", 0.8333, 0.8333, 0.4995], ["Si", 0.6667, 1.0, 0.4995], ["Si", 0.8333, 0.3333, 0.4995], ["Si", 0.0, 0.6667, 0.4995], ["Si", 0.0, 0.1667, 0.4995], ["C", 0.1667, 0.6667, 0.4854], ["C", 0.3333, 0.0, 0.4854], ["C", 0.1667, 0.1667, 0.4854], ["C", 0.3333, 0.5, 0.4854], ["C", 0.5, 0.8333, 0.4854], ["C", 0.5, 0.3333, 0.4854], ["C", 0.6667, 0.6667, 0.4854], ["C", 0.8333, 0.0, 0.4854], ["C", 0.6667, 0.1667, 0.4854], ["C", 0.8333, 0.5, 0.4854], ["C", 0.0, 0.8333, 0.4854], ["C", 0.0, 0.3333, 0.4854], ["Si", 0.1667, 0.6667, 0.4433], ["Si", 0.3333, 0.0, 0.4433], ["Si", 0.1667, 0.1667, 0.4433], ["Si", 0.3333, 0.5, 0.4433], ["Si", 0.5, 0.8333, 0.4433], ["Si", 0.5, 0.3333, 0.4433], ["Si", 0.6667, 0.6667, 0.4433], ["Si", 0.8333, 0.0, 0.4433], ["Si", 0.6667, 0.1667, 0.4433], ["Si", 0.8333, 0.5, 0.4433], ["Si", 0.0, 0.8333, 0.4433], ["Si", 0.0, 0.3333, 0.4433], ["C", 1.0, 0.5, 0.4293], ["C", 0.1667, 0.8333, 0.4293], ["C", 0.0, 0.0, 0.4293], ["C", 0.1667, 0.3333, 0.4293], ["C", 0.3333, 0.6667, 0.4293], ["C", 0.3333, 0.1667, 0.4293], ["C", 0.5, 0.5, 0.4293], ["C", 0.6667, 0.8333, 0.4293], ["C", 0.5, 1.0, 0.4293], ["C", 0.6667, 0.3333, 0.4293], ["C", 0.8333, 0.6667, 0.4293], ["C", 0.8333, 0.1667, 0.4293], ["Si", 1.0, 0.5, 0.387], ["Si", 0.1667, 0.8333, 0.387], ["Si", 0.0, 0.0, 0.387], ["Si", 0.1667, 0.3333, 0.387], ["Si", 0.3333, 0.6667, 0.387], ["Si", 0.3333, 0.1667, 0.387], ["Si", 0.5, 0.5, 0.387], ["Si", 0.6667, 0.8333, 0.387], ["Si", 0.5, 1.0, 0.387], ["Si", 0.6667, 0.3333, 0.387], ["Si", 0.8333, 0.6667, 0.387], ["Si", 0.8333, 0.1667, 0.387], ["C", 0.1667, 0.6667, 0.373], ["C", 0.3333, 0.0, 0.373], ["C", 0.1667, 0.1667, 0.373], ["C", 0.3333, 0.5, 0.373], ["C", 0.5, 0.8333, 0.373], ["C", 0.5, 0.3333, 0.373], ["C", 0.6667, 0.6667, 0.373], ["C", 0.8333, 0.0, 0.373], ["C", 0.6667, 0.1667, 0.373], ["C", 0.8333, 0.5, 0.373], ["C", 0.0, 0.8333, 0.373], ["C", 0.0, 0.3333, 0.373], ["H", 0.1667, 0.6667, 0.3491], ["H", 0.3333, 0.0, 0.3491], ["H", 0.1667, 0.1667, 0.3491], ["H", 0.3333, 0.5, 0.3491], ["H", 0.5, 0.8333, 0.3491], ["H", 0.5, 0.3333, 0.3491], ["H", 0.6667, 0.6667, 0.3491], ["H", 0.8333, 0.0, 0.3491], ["H", 0.6667, 0.1667, 0.3491], ["H", 0.8333, 0.5, 0.3491], ["H", 0.0, 0.8333, 0.3491], ["H", 0.0, 0.3333, 0.3491], ["Si", 0.0003, 0.5006, 0.9988], ["Si", 0.1666, 0.8309, 0.0005], ["Si", 0.0017, 0.9992, 0.0017], ["Si", 0.1694, 0.3305, 0.0019], ["Si", 0.3284, 0.6612, 0.0002], ["Si", 0.3354, 0.168, 0.9986], ["Si", 0.5018, 0.5019, 0.0004], ["Si", 0.6665, 0.8355, 0.0012], ["Si", 0.4984, 0.9979, 0.9994], ["Si", 0.6641, 0.3293, 0.9978], ["Si", 0.8309, 0.6669, 0.9999], ["Si", 0.8383, 0.1649, 0.9994], ["C", 0.1663, 0.666, 0.0142], ["C", 0.3324, 0.9996, 0.0133], ["C", 0.1686, 0.1651, 0.0145], ["C", 0.3339, 0.499, 0.0143], ["C", 0.4954, 0.8296, 0.0137], ["C", 0.5007, 0.3338, 0.0136], ["C", 0.6664, 0.6674, 0.0143], ["C", 0.8353, 0.0002, 0.015], ["C", 0.6691, 0.1646, 0.0126], ["C", 0.8315, 0.4981, 0.0124], ["C", 0.0007, 0.8312, 0.0144], ["C", 0.0016, 0.3336, 0.0132], ["Si", 0.1667, 0.6668, 0.0564], ["Si", 0.333, 0.0001, 0.0559], ["Si", 0.1675, 0.1664, 0.0566], ["Si", 0.3337, 0.5, 0.0566], ["Si", 0.4988, 0.8327, 0.0561], ["Si", 0.5003, 0.3333, 0.0558], ["Si", 0.6666, 0.6664, 0.0564], ["Si", 0.8337, 0.0003, 0.0567], ["Si", 0.6674, 0.1665, 0.0555], ["Si", 0.8327, 0.4994, 0.0554], ["Si", 0.0001, 0.8327, 0.0565], ["Si", 0.9998, 0.3333, 0.056], ["C", 0.1667, 0.5, 0.0702], ["C", 0.3333, 0.8333, 0.0702], ["C", 0.1667, 1.0, 0.0702], ["C", 0.3333, 0.3333, 0.0702], ["C", 0.5, 0.6667, 0.0702], ["C", 0.5, 0.1667, 0.0702], ["C", 0.6667, 0.5, 0.0702], ["C", 0.8333, 0.8333, 0.0702], ["C", 0.6667, 1.0, 0.0702], ["C", 0.8333, 0.3333, 0.0702], ["C", 0.0, 0.6667, 0.0702], ["C", 0.0, 0.1667, 0.0702], ["Si", 0.1667, 0.5, 0.1124], ["Si", 0.3333, 0.8333, 0.1124], ["Si", 0.1667, 1.0, 0.1124], ["Si", 0.3333, 0.3333, 0.1124], ["Si", 0.5, 0.6667, 0.1124], ["Si", 0.5, 0.1667, 0.1124], ["Si", 0.6667, 0.5, 0.1124], ["Si", 0.8333, 0.8333, 0.1124], ["Si", 0.6667, 1.0, 0.1124], ["Si", 0.8333, 0.3333, 0.1124], ["Si", 0.0, 0.6667, 0.1124], ["Si", 0.0, 0.1667, 0.1124], ["C", 0.1667, 0.6667, 0.1265], ["C", 0.3333, 0.0, 0.1265], ["C", 0.1667, 0.1667, 0.1265], ["C", 0.3333, 0.5, 0.1265], ["C", 0.5, 0.8333, 0.1265], ["C", 0.5, 0.3333, 0.1265], ["C", 0.6667, 0.6667, 0.1265], ["C", 0.8333, 0.0, 0.1265], ["C", 0.6667, 0.1667, 0.1265], ["C", 0.8333, 0.5, 0.1265], ["C", 0.0, 0.8333, 0.1265], ["C", 0.0, 0.3333, 0.1265], ["Si", 0.1667, 0.6667, 0.1687], ["Si", 0.3333, 0.0, 0.1687], ["Si", 0.1667, 0.1667, 0.1687], ["Si", 0.3333, 0.5, 0.1687], ["Si", 0.5, 0.8333, 0.1687], ["Si", 0.5, 0.3333, 0.1687], ["Si", 0.6667, 0.6667, 0.1687], ["Si", 0.8333, 0.0, 0.1687], ["Si", 0.6667, 0.1667, 0.1687], ["Si", 0.8333, 0.5, 0.1687], ["Si", 0.0, 0.8333, 0.1687], ["Si", 0.0, 0.3333, 0.1687], ["C", 1.0, 0.5, 0.1826], ["C", 0.1667, 0.8333, 0.1826], ["C", 0.0, 0.0, 0.1826], ["C", 0.1667, 0.3333, 0.1826], ["C", 0.3333, 0.6667, 0.1826], ["C", 0.3333, 0.1667, 0.1826], ["C", 0.5, 0.5, 0.1826], ["C", 0.6667, 0.8333, 0.1826], ["C", 0.5, 1.0, 0.1826], ["C", 0.6667, 0.3333, 0.1826], ["C", 0.8333, 0.6667, 0.1826], ["C", 0.8333, 0.1667, 0.1826], ["Si", 1.0, 0.5, 0.2249], ["Si", 0.1667, 0.8333, 0.2249], ["Si", 0.0, 0.0, 0.2249], ["Si", 0.1667, 0.3333, 0.2249], ["Si", 0.3333, 0.6667, 0.2249], ["Si", 0.3333, 0.1667, 0.2249], ["Si", 0.5, 0.5, 0.2249], ["Si", 0.6667, 0.8333, 0.2249], ["Si", 0.5, 1.0, 0.2249], ["Si", 0.6667, 0.3333, 0.2249], ["Si", 0.8333, 0.6667, 0.2249], ["Si", 0.8333, 0.1667, 0.2249], ["C", 0.1667, 0.6667, 0.239], ["C", 0.3333, 0.0, 0.239], ["C", 0.1667, 0.1667, 0.239], ["C", 0.3333, 0.5, 0.239], ["C", 0.5, 0.8333, 0.239], ["C", 0.5, 0.3333, 0.239], ["C", 0.6667, 0.6667, 0.239], ["C", 0.8333, 0.0, 0.239], ["C", 0.6667, 0.1667, 0.239], ["C", 0.8333, 0.5, 0.239], ["C", 0.0, 0.8333, 0.239], ["C", 0.0, 0.3333, 0.239], ["H", 0.1667, 0.6667, 0.2629], ["H", 0.3333, 0.0, 0.2629], ["H", 0.1667, 0.1667, 0.2629], ["H", 0.3333, 0.5, 0.2629], ["H", 0.5, 0.8333, 0.2629], ["H", 0.5, 0.3333, 0.2629], ["H", 0.6667, 0.6667, 0.2629], ["H", 0.8333, 0.0, 0.2629], ["H", 0.6667, 0.1667, 0.2629], ["H", 0.8333, 0.5, 0.2629], ["H", 0.0, 0.8333, 0.2629], ["H", 0.0, 0.3333, 0.2629], ["Al", 0.7239, 0.3613, 0.7851], ["Al", 0.1566, 0.9375, 0.8287], ["O", 0.4337, 0.3187, 0.7053], ["O", 0.0054, 0.13, 0.7608], ["Al", 0.8448, 0.9229, 0.8285], ["Al", 0.5362, 0.6392, 0.8336], ["O", 0.7119, 0.4912, 0.8084], ["O", 0.2989, 0.6323, 0.9626], ["O", 0.0129, 0.0104, 0.6485], ["O", 0.6638, 0.8214, 0.6485], ["Al", 0.7614, 0.9747, 0.9379], ["O", 0.4786, 0.9565, 0.7992], ["O", 0.8346, 0.6908, 0.9635], ["O", 0.1374, 0.4828, 0.7372], ["O", 0.8882, 0.603, 0.7159], ["O", 0.2119, 0.9578, 0.7898], ["Hf", 0.3589, 0.8931, 0.6746], ["O", 0.8884, 0.792, 0.8617], ["O", 0.1821, 0.3265, 0.9645], ["Al", 0.4007, 0.0617, 0.7842], ["O", 0.191, 0.7099, 0.6969], ["O", 0.5672, 0.2953, 0.8592], ["O", 0.8281, 0.1859, 0.6484], ["O", 0.5461, 0.0775, 0.6978], ["Al", 0.3169, 0.4888, 0.9429], ["Hf", 0.5301, 0.6825, 0.6783], ["O", 0.8511, 0.6635, 0.6482], ["Al", 0.846, 0.7496, 0.7238], ["Al", 0.6525, 0.4501, 0.8832], ["Al", 0.7566, 0.1019, 0.88], ["Al", 0.8811, 0.3895, 0.8416], ["O", 0.9639, 0.4949, 0.8086], ["O", 0.5316, 0.3898, 0.9149], ["Al", 0.0436, 0.4507, 0.8913], ["O", 0.7709, 0.5933, 0.9079], ["Al", 0.4815, 0.9704, 0.9259], ["O", 0.4454, 0.5744, 0.9145], ["Al", 0.0623, 0.4769, 0.776], ["O", 0.6456, 0.3148, 0.962], ["O", 0.0575, 0.6147, 0.9071], ["O", 0.8932, 0.8639, 0.7561], ["O", 0.0217, 0.9817, 0.8137], ["O", 0.9279, 0.0711, 0.9157], ["Al", 0.9465, 0.6863, 0.888], ["Al", 0.3151, 0.3458, 0.6754], ["O", 0.7537, 0.2512, 0.8154], ["O", 0.8435, 0.5243, 0.8607], ["O", 0.3986, 0.4405, 0.755], ["O", 0.001, 0.8537, 0.9106], ["Al", 0.5418, 0.4607, 0.7309], ["O", 0.3088, 0.2037, 0.65], ["O", 0.613, 0.5495, 0.8568], ["O", 0.3865, 0.7762, 0.7471], ["O", 0.2055, 0.6634, 0.7934], ["O", 0.4735, 0.5001, 0.651], ["Al", 0.4926, 0.2438, 0.9381], ["Al", 0.821, 0.9939, 0.7649], ["O", 0.6622, 0.32, 0.6487], ["Al", 0.4661, 0.1114, 0.8683], ["O", 0.1469, 0.8111, 0.9619], ["O", 0.6508, 0.6458, 0.7138], ["O", 0.6592, 0.3996, 0.745], ["Al", 0.3676, 0.1381, 0.7218], ["Al", 0.7838, 0.634, 0.8366], ["Hf", 0.0032, 0.6883, 0.6773], ["O", 0.4956, 0.7366, 0.8586], ["O", 0.3603, 0.7086, 0.6488], ["Al", 0.0819, 0.0082, 0.773], ["O", 0.8431, 0.3246, 0.6945], ["Al", 0.9976, 0.8392, 0.949], ["O", 0.1701, 0.8351, 0.6477], ["Al", 0.2812, 0.637, 0.7189], ["Al", 0.1169, 0.6299, 0.828], ["O", 0.312, 0.0522, 0.8478], ["Al", 0.4971, 0.739, 0.8966], ["Al", 0.8185, 0.4172, 0.726], ["O", 0.5219, 0.0226, 0.6453], ["O", 0.8309, 0.0008, 0.863], ["Al", 0.5368, 0.3664, 0.8253], ["O", 0.0078, 0.9952, 0.965], ["O", 0.4878, 0.9957, 0.9636], ["O", 0.6675, 0.851, 0.9657], ["O", 0.1283, 0.3929, 0.9175], ["O", 0.3398, 0.5181, 0.6985], ["O", 0.4934, 0.5156, 0.9635], ["O", 0.4576, 0.1067, 0.909], ["Al", 0.3516, 0.4782, 0.7904], ["O", 0.5174, 0.2395, 0.796], ["O", 0.0976, 0.7654, 0.8438], ["Al", 0.1142, 0.0358, 0.6808], ["O", 0.4408, 0.0569, 0.7463], ["O", 0.1499, 0.2094, 0.6977], ["O", 0.9821, 0.8571, 0.6969], ["O", 0.7689, 0.0021, 0.8032], ["O", 0.7218, 0.7432, 0.8182], ["O", 0.1444, 0.3496, 0.6505], ["Al", 0.3888, 0.7731, 0.7858], ["Al", 0.8729, 0.8995, 0.8915], ["O", 0.418, 0.4333, 0.8209], ["O", 0.4732, 0.8154, 0.6984], ["O", 0.0914, 0.4965, 0.8543], ["O", 0.2366, 0.1365, 0.7488], ["O", 0.6976, 0.8039, 0.9116], ["O", 0.4537, 0.6639, 0.7991], ["O", 0.0028, 0.5091, 0.6492], ["O", 0.6929, 0.9901, 0.7424], ["O", 0.1647, 0.3868, 0.7853], ["O", 0.0165, 0.5137, 0.963], ["Al", 0.5283, 0.9571, 0.73], ["O", 0.2673, 0.0135, 0.6931], ["Al", 0.6487, 0.0603, 0.8182], ["Al", 0.6185, 0.5852, 0.9286], ["Al", 0.1574, 0.6602, 0.9421], ["O", 0.3429, 0.1743, 0.9623], ["O", 0.8636, 0.1563, 0.9623], ["Hf", 0.1775, 0.2983, 0.7411], ["Al", 0.6718, 0.1851, 0.6696], ["Al", 0.0285, 0.226, 0.9392], ["O", 0.8744, 0.3819, 0.7602], ["Al", 0.9768, 0.3439, 0.6656], ["O", 0.378, 0.7937, 0.9139], ["O", 0.8702, 0.2938, 0.8781], ["O", 0.5999, 0.057, 0.8571], ["O", 0.6627, 0.0296, 0.9142]]}, "structure_after_r2scan": {"lattice_angstrom": [[9.228, 5.328, 0.0], [-9.228, 5.328, 0.0], [0.0, 0.0, 44.783]], "sites_fractional": [["Si", 0.0004, 0.5037, 0.611], ["Si", 0.1679, 0.8361, 0.6106], ["Si", 0.0035, 0.0029, 0.6129], ["Si", 0.1625, 0.3363, 0.6128], ["Si", 0.339, 0.6745, 0.6124], ["Si", 0.3296, 0.1748, 0.6137], ["Si", 0.4977, 0.4997, 0.6129], ["Si", 0.6683, 0.8333, 0.6122], ["Si", 0.5047, 0.0049, 0.6087], ["Si", 0.6662, 0.3326, 0.6129], ["Si", 0.8362, 0.6666, 0.6124], ["Si", 0.8312, 0.167, 0.6105], ["C", 0.1688, 0.6691, 0.5979], ["C", 0.3339, 0.006, 0.5987], ["C", 0.1653, 0.1714, 0.5979], ["C", 0.3325, 0.5024, 0.5991], ["C", 0.5037, 0.8365, 0.5969], ["C", 0.5001, 0.3353, 0.5991], ["C", 0.6669, 0.6653, 0.599], ["C", 0.8346, 0.001, 0.5989], ["C", 0.669, 0.1704, 0.5963], ["C", 0.8326, 0.4997, 0.598], ["C", 0.0007, 0.8352, 0.5979], ["C", 0.9983, 0.3354, 0.5979], ["Si", 0.167, 0.6668, 0.5557], ["Si", 0.3329, 0.0016, 0.5559], ["Si", 0.1665, 0.1677, 0.556], ["Si", 0.333, 0.5001, 0.5563], ["Si", 0.5008, 0.8334, 0.5554], ["Si", 0.4999, 0.3336, 0.5564], ["Si", 0.6665, 0.6658, 0.5563], ["Si", 0.8335, 0.9999, 0.5561], ["Si", 0.6675, 0.1677, 0.555], ["Si", 0.8328, 0.4996, 0.5559], ["Si", 0.9999, 0.8336, 0.5559], ["Si", 0.9998, 0.3335, 0.5556], ["C", 0.1667, 0.5, 0.5418], ["C", 0.3333, 0.8333, 0.5418], ["C", 0.1667, 1.0, 0.5418], ["C", 0.3333, 0.3333, 0.5418], ["C", 0.5, 0.6667, 0.5418], ["C", 0.5, 0.1667, 0.5418], ["C", 0.6667, 0.5, 0.5418], ["C", 0.8333, 0.8333, 0.5418], ["C", 0.6667, 1.0, 0.5418], ["C", 0.8333, 0.3333, 0.5418], ["C", 0.0, 0.6667, 0.5418], ["C", 0.0, 0.1667, 0.5418], ["Si", 0.1667, 0.5, 0.4995], ["Si", 0.3333, 0.8333, 0.4995], ["Si", 0.1667, 1.0, 0.4995], ["Si", 0.3333, 0.3333, 0.4995], ["Si", 0.5, 0.6667, 0.4995], ["Si", 0.5, 0.1667, 0.4995], ["Si", 0.6667, 0.5, 0.4995], ["Si", 0.8333, 0.8333, 0.4995], ["Si", 0.6667, 1.0, 0.4995], ["Si", 0.8333, 0.3333, 0.4995], ["Si", 0.0, 0.6667, 0.4995], ["Si", 0.0, 0.1667, 0.4995], ["C", 0.1667, 0.6667, 0.4854], ["C", 0.3333, 0.0, 0.4854], ["C", 0.1667, 0.1667, 0.4854], ["C", 0.3333, 0.5, 0.4854], ["C", 0.5, 0.8333, 0.4854], ["C", 0.5, 0.3333, 0.4854], ["C", 0.6667, 0.6667, 0.4854], ["C", 0.8333, 0.0, 0.4854], ["C", 0.6667, 0.1667, 0.4854], ["C", 0.8333, 0.5, 0.4854], ["C", 0.0, 0.8333, 0.4854], ["C", 0.0, 0.3333, 0.4854], ["Si", 0.1667, 0.6667, 0.4433], ["Si", 0.3333, 0.0, 0.4433], ["Si", 0.1667, 0.1667, 0.4433], ["Si", 0.3333, 0.5, 0.4433], ["Si", 0.5, 0.8333, 0.4433], ["Si", 0.5, 0.3333, 0.4433], ["Si", 0.6667, 0.6667, 0.4433], ["Si", 0.8333, 0.0, 0.4433], ["Si", 0.6667, 0.1667, 0.4433], ["Si", 0.8333, 0.5, 0.4433], ["Si", 0.0, 0.8333, 0.4433], ["Si", 0.0, 0.3333, 0.4433], ["C", 1.0, 0.5, 0.4293], ["C", 0.1667, 0.8333, 0.4293], ["C", 0.0, 0.0, 0.4293], ["C", 0.1667, 0.3333, 0.4293], ["C", 0.3333, 0.6667, 0.4293], ["C", 0.3333, 0.1667, 0.4293], ["C", 0.5, 0.5, 0.4293], ["C", 0.6667, 0.8333, 0.4293], ["C", 0.5, 1.0, 0.4293], ["C", 0.6667, 0.3333, 0.4293], ["C", 0.8333, 0.6667, 0.4293], ["C", 0.8333, 0.1667, 0.4293], ["Si", 1.0, 0.5, 0.387], ["Si", 0.1667, 0.8333, 0.387], ["Si", 0.0, 0.0, 0.387], ["Si", 0.1667, 0.3333, 0.387], ["Si", 0.3333, 0.6667, 0.387], ["Si", 0.3333, 0.1667, 0.387], ["Si", 0.5, 0.5, 0.387], ["Si", 0.6667, 0.8333, 0.387], ["Si", 0.5, 1.0, 0.387], ["Si", 0.6667, 0.3333, 0.387], ["Si", 0.8333, 0.6667, 0.387], ["Si", 0.8333, 0.1667, 0.387], ["C", 0.1667, 0.6667, 0.373], ["C", 0.3333, 0.0, 0.373], ["C", 0.1667, 0.1667, 0.373], ["C", 0.3333, 0.5, 0.373], ["C", 0.5, 0.8333, 0.373], ["C", 0.5, 0.3333, 0.373], ["C", 0.6667, 0.6667, 0.373], ["C", 0.8333, 0.0, 0.373], ["C", 0.6667, 0.1667, 0.373], ["C", 0.8333, 0.5, 0.373], ["C", 0.0, 0.8333, 0.373], ["C", 0.0, 0.3333, 0.373], ["H", 0.1667, 0.6667, 0.3491], ["H", 0.3333, 0.0, 0.3491], ["H", 0.1667, 0.1667, 0.3491], ["H", 0.3333, 0.5, 0.3491], ["H", 0.5, 0.8333, 0.3491], ["H", 0.5, 0.3333, 0.3491], ["H", 0.6667, 0.6667, 0.3491], ["H", 0.8333, 0.0, 0.3491], ["H", 0.6667, 0.1667, 0.3491], ["H", 0.8333, 0.5, 0.3491], ["H", 0.0, 0.8333, 0.3491], ["H", 0.0, 0.3333, 0.3491], ["Si", 0.9956, 0.4939, 0.0007], ["Si", 0.1646, 0.8275, 0.0014], ["Si", 0.9979, 0.9969, 0.0018], ["Si", 0.1697, 0.3307, 0.0012], ["Si", 0.3278, 0.661, 1.0], ["Si", 0.3329, 0.1643, 0.9982], ["Si", 0.4992, 0.4983, 0.0009], ["Si", 0.6667, 0.8362, 1.0], ["Si", 0.4989, 0.9978, 0.9982], ["Si", 0.6617, 0.3278, 0.998], ["Si", 0.8288, 0.6629, 0.0008], ["Si", 0.8406, 0.165, 0.9994], ["C", 0.1645, 0.6625, 0.0145], ["C", 0.332, 0.9971, 0.0131], ["C", 0.1669, 0.1637, 0.0139], ["C", 0.3331, 0.4989, 0.0143], ["C", 0.4953, 0.8294, 0.0128], ["C", 0.4981, 0.3308, 0.0138], ["C", 0.6645, 0.6664, 0.014], ["C", 0.8335, 0.9988, 0.0152], ["C", 0.6691, 0.1638, 0.0121], ["C", 0.8287, 0.495, 0.0134], ["C", 0.9992, 0.8296, 0.0148], ["C", 0.0021, 0.3313, 0.0142], ["Si", 0.1666, 0.6662, 0.0565], ["Si", 0.3332, 0.9997, 0.0557], ["Si", 0.1671, 0.1662, 0.0562], ["Si", 0.3333, 0.5, 0.0564], ["Si", 0.4987, 0.8325, 0.0556], ["Si", 0.4997, 0.3327, 0.0558], ["Si", 0.6662, 0.6666, 0.0561], ["Si", 0.8332, 0.0, 0.0566], ["Si", 0.6674, 0.1661, 0.0552], ["Si", 0.8317, 0.4985, 0.0558], ["Si", 0.9999, 0.8327, 0.0566], ["Si", 1.0, 0.3325, 0.0563], ["C", 0.1667, 0.5, 0.0702], ["C", 0.3333, 0.8333, 0.0702], ["C", 0.1667, 1.0, 0.0702], ["C", 0.3333, 0.3333, 0.0702], ["C", 0.5, 0.6667, 0.0702], ["C", 0.5, 0.1667, 0.0702], ["C", 0.6667, 0.5, 0.0702], ["C", 0.8333, 0.8333, 0.0702], ["C", 0.6667, 1.0, 0.0702], ["C", 0.8333, 0.3333, 0.0702], ["C", 0.0, 0.6667, 0.0702], ["C", 0.0, 0.1667, 0.0702], ["Si", 0.1667, 0.5, 0.1124], ["Si", 0.3333, 0.8333, 0.1124], ["Si", 0.1667, 1.0, 0.1124], ["Si", 0.3333, 0.3333, 0.1124], ["Si", 0.5, 0.6667, 0.1124], ["Si", 0.5, 0.1667, 0.1124], ["Si", 0.6667, 0.5, 0.1124], ["Si", 0.8333, 0.8333, 0.1124], ["Si", 0.6667, 1.0, 0.1124], ["Si", 0.8333, 0.3333, 0.1124], ["Si", 0.0, 0.6667, 0.1124], ["Si", 0.0, 0.1667, 0.1124], ["C", 0.1667, 0.6667, 0.1265], ["C", 0.3333, 0.0, 0.1265], ["C", 0.1667, 0.1667, 0.1265], ["C", 0.3333, 0.5, 0.1265], ["C", 0.5, 0.8333, 0.1265], ["C", 0.5, 0.3333, 0.1265], ["C", 0.6667, 0.6667, 0.1265], ["C", 0.8333, 0.0, 0.1265], ["C", 0.6667, 0.1667, 0.1265], ["C", 0.8333, 0.5, 0.1265], ["C", 0.0, 0.8333, 0.1265], ["C", 0.0, 0.3333, 0.1265], ["Si", 0.1667, 0.6667, 0.1687], ["Si", 0.3333, 0.0, 0.1687], ["Si", 0.1667, 0.1667, 0.1687], ["Si", 0.3333, 0.5, 0.1687], ["Si", 0.5, 0.8333, 0.1687], ["Si", 0.5, 0.3333, 0.1687], ["Si", 0.6667, 0.6667, 0.1687], ["Si", 0.8333, 0.0, 0.1687], ["Si", 0.6667, 0.1667, 0.1687], ["Si", 0.8333, 0.5, 0.1687], ["Si", 0.0, 0.8333, 0.1687], ["Si", 0.0, 0.3333, 0.1687], ["C", 1.0, 0.5, 0.1826], ["C", 0.1667, 0.8333, 0.1826], ["C", 0.0, 0.0, 0.1826], ["C", 0.1667, 0.3333, 0.1826], ["C", 0.3333, 0.6667, 0.1826], ["C", 0.3333, 0.1667, 0.1826], ["C", 0.5, 0.5, 0.1826], ["C", 0.6667, 0.8333, 0.1826], ["C", 0.5, 1.0, 0.1826], ["C", 0.6667, 0.3333, 0.1826], ["C", 0.8333, 0.6667, 0.1826], ["C", 0.8333, 0.1667, 0.1826], ["Si", 1.0, 0.5, 0.2249], ["Si", 0.1667, 0.8333, 0.2249], ["Si", 0.0, 0.0, 0.2249], ["Si", 0.1667, 0.3333, 0.2249], ["Si", 0.3333, 0.6667, 0.2249], ["Si", 0.3333, 0.1667, 0.2249], ["Si", 0.5, 0.5, 0.2249], ["Si", 0.6667, 0.8333, 0.2249], ["Si", 0.5, 1.0, 0.2249], ["Si", 0.6667, 0.3333, 0.2249], ["Si", 0.8333, 0.6667, 0.2249], ["Si", 0.8333, 0.1667, 0.2249], ["C", 0.1667, 0.6667, 0.239], ["C", 0.3333, 0.0, 0.239], ["C", 0.1667, 0.1667, 0.239], ["C", 0.3333, 0.5, 0.239], ["C", 0.5, 0.8333, 0.239], ["C", 0.5, 0.3333, 0.239], ["C", 0.6667, 0.6667, 0.239], ["C", 0.8333, 0.0, 0.239], ["C", 0.6667, 0.1667, 0.239], ["C", 0.8333, 0.5, 0.239], ["C", 0.0, 0.8333, 0.239], ["C", 0.0, 0.3333, 0.239], ["H", 0.1667, 0.6667, 0.2629], ["H", 0.3333, 0.0, 0.2629], ["H", 0.1667, 0.1667, 0.2629], ["H", 0.3333, 0.5, 0.2629], ["H", 0.5, 0.8333, 0.2629], ["H", 0.5, 0.3333, 0.2629], ["H", 0.6667, 0.6667, 0.2629], ["H", 0.8333, 0.0, 0.2629], ["H", 0.6667, 0.1667, 0.2629], ["H", 0.8333, 0.5, 0.2629], ["H", 0.0, 0.8333, 0.2629], ["H", 0.0, 0.3333, 0.2629], ["Al", 0.7239, 0.3327, 0.7823], ["Al", 0.1586, 0.9135, 0.8251], ["O", 0.4512, 0.3107, 0.7042], ["O", 0.0186, 0.1242, 0.7597], ["Al", 0.8637, 0.9131, 0.8274], ["Al", 0.5755, 0.6325, 0.8306], ["O", 0.7581, 0.461, 0.8121], ["O", 0.2959, 0.6359, 0.9619], ["O", 0.017, 0.0059, 0.6485], ["O", 0.6658, 0.8173, 0.6485], ["Al", 0.7891, 0.9855, 0.9376], ["O", 0.4868, 0.9406, 0.7991], ["O", 0.8319, 0.6781, 0.9644], ["O", 0.1497, 0.4697, 0.7375], ["O", 0.9028, 0.5996, 0.7161], ["O", 0.2269, 0.9511, 0.7876], ["Hf", 0.3668, 0.8827, 0.6747], ["O", 0.9116, 0.7855, 0.8644], ["O", 0.1879, 0.3357, 0.9639], ["Al", 0.4157, 0.0528, 0.7843], ["O", 0.197, 0.6976, 0.6964], ["O", 0.5817, 0.2731, 0.8587], ["O", 0.8302, 0.1822, 0.6481], ["O", 0.5573, 0.0675, 0.6976], ["Al", 0.3236, 0.5013, 0.9405], ["Hf", 0.5423, 0.675, 0.6786], ["O", 0.8554, 0.66, 0.6484], ["Al", 0.8629, 0.7463, 0.7232], ["Al", 0.6592, 0.4326, 0.8831], ["Al", 0.7929, 0.1075, 0.8797], ["Al", 0.8476, 0.3622, 0.8383], ["O", 0.0012, 0.4401, 0.8154], ["O", 0.526, 0.3583, 0.9133], ["Al", 0.0676, 0.4722, 0.8873], ["O", 0.7588, 0.5766, 0.9097], ["Al", 0.5156, 0.9712, 0.925], ["O", 0.4693, 0.573, 0.9141], ["Al", 0.0799, 0.4551, 0.7782], ["O", 0.6408, 0.3178, 0.962], ["O", 0.0549, 0.6134, 0.9098], ["O", 0.9102, 0.859, 0.7552], ["O", 0.0411, 0.981, 0.8124], ["O", 0.9572, 0.0934, 0.9145], ["Al", 0.9359, 0.6734, 0.8937], ["Al", 0.329, 0.3392, 0.6754], ["O", 0.748, 0.2184, 0.8108], ["O", 0.8632, 0.5127, 0.8649], ["O", 0.4211, 0.4354, 0.753], ["O", 0.0042, 0.8473, 0.9134], ["Al", 0.5613, 0.4522, 0.7294], ["O", 0.3119, 0.1942, 0.6497], ["O", 0.6443, 0.5317, 0.8532], ["O", 0.3953, 0.7668, 0.7466], ["O", 0.2143, 0.6441, 0.7927], ["O", 0.4791, 0.4937, 0.6505], ["Al", 0.4868, 0.2141, 0.938], ["Al", 0.8354, 0.9838, 0.7639], ["O", 0.6649, 0.3149, 0.6489], ["Al", 0.4758, 0.0833, 0.8675], ["O", 0.1383, 0.7991, 0.9634], ["O", 0.6665, 0.638, 0.713], ["O", 0.6755, 0.3878, 0.7445], ["Al", 0.3835, 0.1302, 0.7214], ["Al", 0.8412, 0.6356, 0.8357], ["Hf", 0.011, 0.6812, 0.6764], ["O", 0.5582, 0.7404, 0.8565], ["O", 0.3616, 0.7029, 0.6484], ["Al", 0.0984, 0.0049, 0.7718], ["O", 0.8564, 0.3219, 0.6949], ["Al", 0.9914, 0.8308, 0.9512], ["O", 0.1751, 0.8317, 0.6478], ["Al", 0.2884, 0.6261, 0.7187], ["Al", 0.1286, 0.6134, 0.8279], ["O", 0.3153, 0.9994, 0.8469], ["Al", 0.5431, 0.7417, 0.8944], ["Al", 0.8433, 0.4173, 0.7268], ["O", 0.5226, 0.0185, 0.645], ["O", 0.8659, 0.0063, 0.861], ["Al", 0.5671, 0.3643, 0.8259], ["O", 0.9925, 0.9834, 0.9654], ["O", 0.492, 0.0036, 0.9621], ["O", 0.674, 0.8631, 0.9646], ["O", 0.1436, 0.4153, 0.9171], ["O", 0.351, 0.51, 0.6979], ["O", 0.4883, 0.5047, 0.964], ["O", 0.4633, 0.0876, 0.9078], ["Al", 0.379, 0.4737, 0.7887], ["O", 0.5258, 0.2347, 0.7952], ["O", 0.0452, 0.7218, 0.8269], ["Al", 0.1284, 0.0317, 0.6793], ["O", 0.4593, 0.0525, 0.7464], ["O", 0.1659, 0.2038, 0.697], ["O", 0.9958, 0.8529, 0.6961], ["O", 0.7767, 0.9777, 0.8021], ["O", 0.7621, 0.7285, 0.816], ["O", 0.1444, 0.3432, 0.6501], ["Al", 0.3982, 0.7579, 0.7853], ["Al", 0.9023, 0.9116, 0.891], ["O", 0.4542, 0.4339, 0.8181], ["O", 0.4825, 0.8056, 0.6981], ["O", 0.1854, 0.5782, 0.8605], ["O", 0.2526, 0.1312, 0.7477], ["O", 0.7316, 0.835, 0.9098], ["O", 0.479, 0.6601, 0.7975], ["O", 0.0045, 0.5031, 0.6487], ["O", 0.7059, 0.9797, 0.7416], ["O", 0.1927, 0.3738, 0.7844], ["O", 0.0019, 0.4924, 0.9648], ["Al", 0.5401, 0.9471, 0.7298], ["O", 0.2798, 0.0066, 0.6929], ["Al", 0.6576, 0.0324, 0.8181], ["Al", 0.6022, 0.5343, 0.9311], ["Al", 0.1345, 0.6398, 0.9455], ["O", 0.3386, 0.1645, 0.9621], ["O", 0.8789, 0.1638, 0.9629], ["Hf", 0.1957, 0.2919, 0.7404], ["Al", 0.6751, 0.1793, 0.6691], ["Al", 0.0377, 0.2483, 0.9382], ["O", 0.8958, 0.3859, 0.7619], ["Al", 0.9819, 0.3388, 0.6653], ["O", 0.4353, 0.8046, 0.9098], ["O", 0.9044, 0.2997, 0.8726], ["O", 0.6257, 0.0475, 0.8573], ["O", 0.7031, 0.0639, 0.9154]]}, "definitions": "The barrier for holes is the channel's valence edge less the insulator's, and that for electrons is the insulator's conduction edge less the channel's. By our own rule, the glass's valence edge passes over one filled level for every 20 anions, which in oxides usually puts it 0.2 to 0.7 eV under the highest, and with nitrogen can put it further. Its conduction edge passes over up to as many empty levels that are spread over fewer than ten atoms.", "notes_on_the_results": {"known_limit": "Against 12 measured cases on GaN and SiC, ten of this method's conduction edges were within about 0.8 eV, as often high as low. MgO's was about 3 eV too low, and that of an oxide of Al and Ti 1.5 eV too high. So a change in the barrier for electrons between insulators was no better than predicting none. "}, "run_times": ["r²SCAN and HSE06 on the channel's crystal (8 atoms): 8 s on 16 vCPUs (Intel Xeon).", "melt, quench and vibrations of the glass with PET-MAD, 6 runs (120 atoms): 1,011 to 3,952 s each on 4 vCPUs (AMD EPYC, Intel Xeon).", "r²SCAN relaxation of the glass in the DFT code, 6 runs (120 atoms): 106 to 282 s each on 16 vCPUs (AMD EPYC, Intel Xeon).", "levels of the glass in the DFT code, once with HSE06 and twice with dielectric-dependent PBE0, 6 runs (120 atoms): 231 to 403 s each on 16 vCPUs (AMD EPYC, Intel Xeon).", "melt and quench of the insulator on the channel with PET-MAD, 10 runs (292 atoms): 926 to 2,354 s each on 16 vCPUs (AMD EPYC, Intel Xeon).", "r²SCAN relaxation of the stack in the DFT code, 10 runs (388 atoms): 175 to 316 s each on 16 vCPUs (AMD EPYC, Intel Xeon)."]}